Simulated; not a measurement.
{"formula": "Gd3(BO3)2F3", "space_group": "C2/c", "property": "orbital make-up of the electronic states", "method": {"name": "r²SCAN, with Löwdin's projections of the states", "program": "our DFT code", "known_error": "In our tests on 61 crystals, our DFT code and VASP agreed within 0.05 eV on a centre and 1 point on a share nine times in ten, but another choice of orbitals often changes a share by 10 to 60% of itself, and typically moves a centre by 0.1 eV, or by 0.3 for an early metal's d and 0.7 for a metal's p."}, "notes": ["Our DFT code projects the states on free atoms' orbitals, made orthogonal by Löwdin's method, and our own script averages over energy, so counts and shares are approximate.", "A shell's centre is the mean energy of the middle 80% of its filled states, over all its element's atoms, and its marks are the means around their 10% and 90% points. Its count includes its share of the bonds, so a formally empty shell has one too.", "What a shell has below the lowest energy that is counted, as in the 2s bands of N, O and F, is left out, so its count can be short.", "r²SCAN puts Gd's filled 4f states about 3 eV too high, and its empty ones too low.", "Energies are from the valence-band top, and states are counted down to −12 eV. A shell may have gaps between its marks, so its centre is a mean and needn't be a level. Weight in a distant band can pull a mark far out, and the centre too.", "The shares of the highest filled and the lowest empty state are means over any states that are degenerate with them. Those within 0.3 eV can differ, since a flatter band nearby can outweigh that state.", "The rest of the states lies in shells that aren't named, such as most elements' outer s, or in no orbital, as between the atoms. Most metals' empty p shells aren't projected on, so their neighbours' counts and shares take in part of that weight.", "The d shell of Gd is wide enough to take in part of the neighbours' states, so its weight in the filled states can be too high.", "These states are calculated without spin–orbit coupling, which would split Gd 4f.", "The remaining notes are on the crystal's structure and ground state.", "The gap in r²SCAN is typically 20 to 30% too narrow, by our tests.", "r²SCAN can choose the wrong magnetic order, or give one to a crystal that really has none."], "caution": "The crystal's structure or ground state is in some doubt; see the notes after the results.", "values": {"filled_shells": {"Gd 5d": {"electrons_per_atom": 1.0, "centre_eV": -3.26, "lower_mark_eV": -5.4, "upper_mark_eV": -1.0}, "Gd 4f": {"electrons_per_atom": 7.1, "centre_eV": -2.33, "lower_mark_eV": -2.8, "upper_mark_eV": -1.8}, "B 2p": {"electrons_per_atom": 1.0, "centre_eV": -4.47, "lower_mark_eV": -5.4, "upper_mark_eV": -2.5}, "O 2p": {"electrons_per_atom": 4.9, "centre_eV": -2.52, "lower_mark_eV": -5.4, "upper_mark_eV": -0.5}, "F 2p": {"electrons_per_atom": 5.6, "centre_eV": -3.21, "lower_mark_eV": -4.4, "upper_mark_eV": -2.0}}, "shares_within_0.3_eV_of_the_valence_band_top_percent": {"O 2p": 90, "Gd 4f": 3, "Gd 5d": 3, "F 2p": 2, "the rest": 2}, "shares_within_0.3_eV_of_the_conduction_band_bottom_percent": {"Gd 4f": 98, "Gd 5d": 1, "the rest": 1}, "shares_of_the_highest_filled_state_percent": {"O 2p": 94, "Gd 4f": 2, "Gd 5d": 1, "F 2p": 1, "the rest": 1}, "shares_of_the_lowest_empty_state_percent": {"Gd 4f": 97, "Gd 5d": 1, "the rest": 2}, "other_spins_edge_below_the_valence_band_top_eV": 0.01, "other_spins_edge_above_the_conduction_band_bottom_eV": 0.2, "top_and_bottom_have_opposite_spins": true}, "structure": {"cell": {"a": 12.733, "b": 6.203, "c": 8.271, "beta": 97.33}, "sites": [["Gd", "4e", 0, 0.0998, 0.25], ["Gd", "8f", 0.1771, 0.3944, 0.6785], ["B", "8f", 0.1801, 0.0926, 0.0219], ["O", "8f", 0.1496, 0.2295, 0.1373], ["O", "8f", 0.1482, 0.1055, 0.8573], ["O", "8f", 0.24, 0.4454, 0.4257], ["F", "4e", 0, 0.4792, 0.25], ["F", "8f", 0.052, 0.1783, 0.5388]], "relaxed_in": "r²SCAN", "starting_structure": "a calculated one from the Materials Project"}, "ground_state": {"method": "r²SCAN", "program": "our DFT code", "energy_above_hull_meV_per_atom": 16, "magnetic_order": "ferrimagnetic", "kind_of_order_is_decided_in_this_method": false}, "notes_on_the_results": {"notes": ["The remaining notes are on the crystal's structure and ground state.", "The magnetic order is undecided, since the lowest states are too close to rank with confidence."]}, "run_times": {"this_property": ["Our DFT code, r²SCAN single point with density of states (28 atoms, 75 k-points, 700-point k-mesh for the density of states, spin-polarised): 5.1 min on 16 vCPUs (AMD EPYC)."]}}